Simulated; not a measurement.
{"formula": "CaGe3Se4", "space_group": "Pm", "property": "refractive index and optical absorption", "method": {"name": "r²SCAN+rVV10 by independent particles, moved to HSE06's gap, without excitons, local fields, phonons or spin–orbit coupling", "program": "dft", "known_error": "In our tests on 54 crystals with direct gaps over 1.2 eV, it missed the refractive index measured below the gap by 3% on average, while Abbe numbers were about a quarter too high, and absorption near the edge was often only half the measured."}, "notes": ["Coordinates of k are in the reciprocal axes of the conventional cell."], "caution": "The crystal's structure or ground state is in some doubt; see the notes after the results.", "structure": {"cell": {"a": 4.184, "b": 3.975, "c": 11.604, "beta": 90.75}, "sites": [["Ca", "1a", 0, 0, 0], ["Ge", "1a", -0.0306, 0, 0.4973], ["Ge", "1b", 0.5233, 0.5, 0.762], ["Ge", "1b", 0.4927, 0.5, 0.2655], ["Se", "1a", 0.0788, 0, 0.2574], ["Se", "1a", 0.9308, 0, 0.746], ["Se", "1b", 0.5024, 0.5, 0.9868], ["Se", "1b", 0.5601, 0.5, 0.4865]], "relaxed_in": "r²SCAN+rVV10", "starting_structure": "a calculated one from the Open Quantum Materials Database"}, "values": {"refractive_index_at_long_wavelengths": 3.88, "electronic_permittivity": 15.1, "refractive_index_at_589_nm": 4.68, "refractive_index_at_589_nm_by_polarisation": {"at 15° from c": 4.32, "at 14° from a": 4.68, "along b": 5.09}, "birefringence_at_long_wavelengths": 0.577, "birefringence_at_589_nm": 0.769, "abbe_number": null, "onset_of_direct_absorption_at_1_per_μm_eV": 1.06, "onset_above_band_gap_eV": 0.14, "onset_of_direct_absorption_at_10_per_μm_eV": 1.53, "direct_absorption_at_589_nm_per_μm": 27, "efficiency_of_an_ideal_solar_cell_0.5_μm_thick_by_direct_absorption_percent": 27.3}, "ground_state": {"method": "r²SCAN+rVV10", "program": "dft", "energy_above_hull_meV_per_atom": 65, "magnetic_order": "none"}, "notes_on_the_results": {"notes": ["Every transition is moved up by 0.19 eV, which makes the least direct gap 0.92 eV, as in HSE06. That is also its band gap.", "The transition across r²SCAN+rVV10's least direct gap, at the zone-boundary point k = (0.5, 0, 0), is allowed: its Kane energy 2|p|²/m is 1.99 eV, as a mean over polarisations.", "Some polarisation reaches 1 per μm at 0.94 eV, and at 1.27 eV all of them do, a spread of 0.33 eV. The first polarisation lies at 8° from a and the last nearly perpendicular to the ab plane, 85° apart.", "Up to 8 eV, the mean ε₂, smoothed by 0.1 eV, has a peak of 22 at 2.9 eV.", "Light of 589 nm lies above the direct gap, so the index there is the real part of a complex one, which we haven't tested and which can change fast with the wavelength. The mean index doesn't rise from 656 nm to 486, where it is 4.66 and 4.61, so it has no Abbe number.", "Sunlight (AM1.5G) offers 52.1 mA/cm² above the band gap of 0.92 eV, of which a film 500 nm thick on a mirror, with no reflection at its front, absorbs 47.2. With only the radiative loss of a perfect absorber with that gap, a film's efficiency would be 27.3%.", "The onsets share the error of HSE06's gap. In our tests on 27 semiconductors to which it gave under 1 eV, HSE06 missed the measured gap by 0.2 eV on average.", "The remaining notes are on the crystal's structure and ground state.", "The crystal's relaxation moved far from the starting structure.", "At its size, the gap in r²SCAN+rVV10 is typically 20 to 40% too narrow, by our tests, and can be under half the real one."]}, "run_times": {"this_property": ["HSE06 single point with band energies (8 atoms, 105 k-points, bands at 6 k-points): 32 s on 16 vCPUs (AMD EPYC).", "r²SCAN+rVV10 single point with independent-particle optics (8 atoms, 100 k-points, 50-point k-mesh for the optics, 99 bands, k·p interpolation between the k-points): 41 s on 4 vCPUs (AMD EPYC).", "r²SCAN+rVV10 single point with independent-particle optics (8 atoms, 100 k-points, 1 k-point for the optics, 18 empty bands): 29 s on 4 vCPUs (AMD EPYC).", "Together these used 13 vCPU-minutes."]}}